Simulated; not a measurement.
{"formula": "RbNa2Cd2F7", "space_group": "I4/mmm", "property": "refractive index and optical absorption", "method": {"name": "r²SCAN by independent particles, moved to HSE06's gap, without excitons, local fields, phonons or spin–orbit coupling", "program": "dft", "known_error": "In our tests on 54 crystals with direct gaps over 1.2 eV, it missed the refractive index measured below the gap by 3% on average, while Abbe numbers were about a quarter too high, and absorption near the edge was often only half the measured."}, "notes": ["The onsets rest on HSE06's gap, which is too narrow in such halides, and leave out excitons, which lower a real edge and so take back part of that error. In our tests on five, that gap lay from 1.5 eV under the measured edge of absorption to 0.3 above it.", "The remaining notes are on the crystal's structure and ground state.", "The gap of a halide in r²SCAN is typically 25 to 35% too narrow, by our tests."], "values": {"refractive_index_at_long_wavelengths": 1.45, "electronic_permittivity": 2.11, "refractive_index_at_589_nm": 1.46, "birefringence_at_long_wavelengths": 0.001, "birefringence_at_589_nm": 0.001, "abbe_number": 73, "onset_of_direct_absorption_at_1_per_μm_eV": 6.96, "onset_above_band_gap_eV": 1.57, "onset_of_direct_absorption_at_10_per_μm_eV": 7.31, "direct_absorption_at_589_nm_per_μm": 0, "efficiency_of_an_ideal_solar_cell_0.5_μm_thick_by_direct_absorption_percent": 0.0}, "structure": {"cell": {"a": 4.469, "c": 18.592}, "sites": [["Rb", "2a", 0, 0, 0], ["Na", "4d", 0, 0.5, 0.25], ["Cd", "4e", 0, 0, 0.383], ["F", "2b", 0, 0, 0.5], ["F", "4e", 0, 0, 0.2638], ["F", "8g", 0, 0.5, 0.1202]], "relaxed_in": "r²SCAN", "starting_structure": "a calculated one from the Alexandria database"}, "ground_state": {"method": "r²SCAN", "program": "dft", "energy_above_hull_meV_per_atom": 26, "magnetic_order": "none"}, "notes_on_the_results": {"notes": ["Every transition is moved up by 1.42 eV, which makes the least direct gap 6.94 eV, as in HSE06. The band gap in HSE06 is 5.39 eV, and without phonons nothing is absorbed between the two.", "The transition across r²SCAN's least direct gap, at Γ, is allowed: its Kane energy 2|p|²/m is 2.51 eV, as a mean over polarisations (3.8 across c and 0.00 along c). That is summed over the 2 transitions within about 0.03 eV of the lowest. Another strong transition lies only 0.10 eV higher, and isn't counted.", "The polarisations' onsets lie close together: their spread, from where one reaches 1 per μm to where all do, is 0.08 eV.", "Up to 14 eV, the mean ε₂, smoothed by 0.1 eV, has peaks of 1.4 at 8.8 eV, 0.95 at 10.7 eV and 1.1 at 12.3 eV."]}, "run_times": {"this_property": ["HSE06 single point with band energies (12 atoms, 25 k-points, bands at 3 k-points): 6 s on 16 vCPUs (AMD EPYC).", "r²SCAN single point with independent-particle optics (12 atoms, 100 k-points, 50-point k-mesh for the optics, 100 bands, k·p interpolation between the k-points): 46 s on 4 vCPUs (Intel Xeon).", "r²SCAN single point with independent-particle optics (12 atoms, 100 k-points, 1 k-point for the optics, 27 empty bands): 14 s on 4 vCPUs (Intel Xeon).", "Together these used 5.6 vCPU-minutes."]}}